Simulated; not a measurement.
{"formula": "Nb2Pd9In", "space_group": "P4/mmm", "property": "magnetic moments under pressure", "method": {"name": "r²SCAN, from cells of slightly less and more volume with the shape and atoms relaxed, at 0 K", "program": "dft", "known_error": "In our tests of r²SCAN on three strongly magnetic metals, the net moment's fall with pressure was within 12% of the measured one in two of them, but three times too small in YFe₂, and in 29 crystals whose d ln m/d ln V was 1 or more, another meta-GGA found no magnetic order in half, and typically differed by a factor of two in the rest."}, "caution": "The crystal's structure or ground state is in some doubt; see the notes after the results.", "values": {"log_moment_slope_with_log_volume": null, "hydrostatic_bulk_modulus_GPa": 189}, "structure": {"cell": {"a": 3.947, "c": 11.954}, "sites": [["Nb", "2g", 0, 0, 0.3304], ["Pd", "1c", 0.5, 0.5, 0], ["Pd", "2e", 0, 0.5, 0.5], ["Pd", "2h", 0.5, 0.5, 0.3381], ["Pd", "4i", 0, 0.5, 0.1756], ["In", "1a", 0, 0, 0]], "relaxed_in": "r²SCAN", "starting_structure": "a calculated one from the Alexandria database"}, "ground_state": {"method": "r²SCAN", "program": "dft", "energy_above_hull_meV_per_atom": 44, "magnetic_order": "ferromagnetic", "kind_of_order_is_decided_in_this_method": false}, "notes_on_the_results": {"notes": ["With 2% less and more volume (steps of 0.02 in ln V), and the shape and atoms relaxed, in the same magnetic order, the pressure changes by +4.00 and −3.58 GPa, which is a bulk modulus of 189 GPa. Each 1% of volume changes a by 0.32% and c by 0.36%.", "The moments are too weak for a slope, at 0.046 μB per atom. From the squeezed cell to the stretched one, the integral of the spin density's size is 0.033, 0.046 and 0.055 μB per atom.", "The remaining notes are on the crystal's structure and ground state.", "The magnetic order is undecided, since the lowest states are too close to rank with confidence. DFT often gives a metal weak moments that the real one lacks, so this one's may not be real."]}, "run_times": {"this_property": ["r²SCAN relaxation in a fixed cell, 5 runs (12 atoms, 486 k-points, spin-polarised): from 42 s (3 steps) to 52 s (4 steps) on 16 vCPUs (Intel Xeon), summing to 3.9 min."]}}